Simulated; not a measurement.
{"what": "Decomposition of MoCp2Cl2 in the gas", "formula": "MoC10H10Cl2", "abbreviations": {"Cp": "cyclopentadienyl, C5H5"}, "about": "The first step by which one uncharged molecule falls into two, in the gas, which competes with atomic layer deposition. Routes of several steps, chains of radicals, reactions between molecules and those on surfaces weren't searched, and any of them can be far faster. The molecule is a precursor, a co-reactant or a possible by-product of a cycle that deposits a conductor, and may never have been made. Formulas show which atoms are joined, and no multiple bonds.", "method": {"program": "The DFT code, in Gaussian basis sets, with all electrons and scalar relativity (X2C), but for the values that are marked as in plane waves.", "search": "The learned potential OrbMol-v2 searched each species' shapes, conformers and spins. It also ranked the breaking of every bond outside a ring, and the usual eliminations, in which an atom or group moves through a ring of up to six to another that then leaves. It sought the saddles of up to six with low products. DFT followed the loss of each ligand from a metal, and what the potential found likeliest of the rest. Retro-ene steps, those that break two bonds of a ring, and most within one alkyl group weren't searched.", "structures": "The lowest few forms of each low spin, and the saddles, were relaxed in PBE0-D3(BJ), which also gave the harmonic vibrations. That used x2c-TZVPPall on C and H, and the energies' basis on other atoms.", "energies": "Single points on those structures, each with a search for lower electronic states, in x2c-TZVPPall (quadruple zeta from K on) with added diffuse functions, and with no counterpoise correction. Open shells are unrestricted, and so is a singlet where that lowers it. Each species has the spin that is lowest in ωB97M-V, which is the main method, and a saddle has the molecule's. ωB97M(2) is a double hybrid, which can fail badly for a partly filled d shell.", "CCSD(T)": "On restricted Hartree–Fock orbitals, in x2c-TZVPPall, plus MP2's change on going to x2c-QZVPPall with added diffuse functions. Hf to Hg instead have cc-pwCVTZ-PP and cc-pwCVQZ-PP, with core potentials. The valence is correlated, with any shells just under it. It isn't extrapolated to a complete basis.", "plane_waves": "Four functionals that are used on metals' surfaces are shown for comparison, and enter no rate. They are PAW single points on the same structures and spins, with 10 Å or more between periodic images, and cutoffs centred on 510 or 570 eV. RPBE has no dispersion, and optB88-vdW is close kin to rev-vdW-DF2, so their agreement shows little.", "thermal_terms": "An ideal gas of rigid rotors with unscaled harmonic vibrations, in one conformer. The entropy of modes under about 100 cm⁻¹ is damped by Grimme's formula. All the methods share these terms, and the spin–orbit shift.", "charges_and_bond_orders": "Intrinsic charges come from the DFT code's own form of intrinsic atomic orbitals, and bond orders are Wiberg–Mayer indices in similar orbitals.", "rates": "A channel with a saddle has transition-state theory's rate, with no tunnelling. One without is a rough ceiling, as no path was calculated: the equilibrium constant, times the rate at which its products would rejoin at every collision of hard spheres 5 Å across. That ceiling and kT/h cap every channel. A barrier to rejoining, a change of spin or the need to line up can make the real rate lower by powers of ten. Each is then slowed to 100 Pa of N2 by Lindemann and Hinshelwood's formula, with strong collisions and harmonic states. They're forward rates alone, and an error of 10 kJ/mol changes one 8-fold at 300 °C. The shared entropies' error can be tenfold too, and isn't in the spread."}, "check_against_measurements": "On 30 measured transition metals' bond enthalpies (nearly all to F, Cl or methyl, and none of them to Zr or Hf), ωB97M-V is off by a mean of 18 kJ/mol (4.8%), and passes the marks that were set beforehand. Those had too few cases like this molecule's fastest channel to check it. Against 5 measured rates of silanes' and aluminium alkyls' eliminations at high pressure, the rates were off by a mean factor of 18.1 in ωB97M-V, 19.8 in PBE0-D3(BJ) and 86.0 in r²SCAN-D4. As free-energy barriers, in ωB97M-V, 8 differences between them of over 0.2 eV (0.68 on average) were 29% off, and 100% had the right sign. So ωB97M-V missed our pass mark (tenfold, with differences under 50% off and 85% right in sign). No transition metal's rate was checked, nor the slowing at low pressure.", "searched": {"starts_of_the_molecule": 74, "channels_ranked_by_the_learned_potential": 9, "saddles_sought": 0, "saddles_that_it_found": 0}, "doubts": ["Some of these results are doubtful; see the notes after them."], "channels": [{"reaction": "MoCp2Cl2 → MoCpCl2 + Cp", "how": "a ligand leaves the metal", "products_less_the_molecule": {"enthalpy_at_298_K_kJ_per_mol": {"ωB97M-V": 253.6, "PBE0-D3(BJ)": 244.5, "r²SCAN-D4": 233.6, "ωB97M(2)": 309.2, "CCSD(T)": 288.9}, "agreement": "They agree on its sign, and span 76 kJ/mol, or 30% of ωB97M-V's.", "the_same_in_plane_waves": {"rev-vdW-DF2": 282.7, "r²SCAN+rVV10": 243.6, "optB88-vdW": 270.5, "RPBE": 176.1}, "spin–orbit_shift_within_those_kJ_per_mol (self-consistent two-component PBE0's)": -0.4, "PBE0-D3(BJ)_entropy_at_298_K_and_1_bar_J_per_mol_K": 249}, "spin": "Reaching the products' lowest spins needs a change of spin, whose crossing wasn't calculated.", "ceiling_on_the_forward_rate_at_300_°C": {"log10_per_s_in_100_Pa_of_N2": {"ωB97M-V": -0.6, "PBE0-D3(BJ)": 0.2, "r²SCAN-D4": 1.2, "ωB97M(2)": -5.7, "CCSD(T)": -3.8}, "in_ωB97M-V": {"at_high_pressure": {"log10_per_s": -0.6, "Arrhenius_energy_kJ_per_mol": 248, "log10_of_the_prefactor_per_s": 22.0}, "log10_of_the_share_of_10_Pa_of_this_reactant_that_this_step_alone_would_split_at_equilibrium": -3.1}}}, {"reaction": "MoCp2Cl2 → MoCp2Cl + Cl", "how": "a ligand leaves the metal", "products_less_the_molecule": {"enthalpy_at_298_K_kJ_per_mol": {"ωB97M-V": 275.9, "PBE0-D3(BJ)": 280.2, "r²SCAN-D4": 288.5, "ωB97M(2)": 292.7, "CCSD(T)": 283.9}, "agreement": "They agree on its sign, and span 17 kJ/mol, or 6% of ωB97M-V's.", "the_same_in_plane_waves": {"rev-vdW-DF2": 300.2, "r²SCAN+rVV10": 292.4, "optB88-vdW": 297.0, "RPBE": 252.9}, "spin–orbit_shift_within_those_kJ_per_mol (self-consistent two-component PBE0's)": -3.8, "PBE0-D3(BJ)_entropy_at_298_K_and_1_bar_J_per_mol_K": 145}, "ceiling_on_the_forward_rate_at_300_°C": {"log10_per_s_in_100_Pa_of_N2": {"ωB97M-V": -7.8, "PBE0-D3(BJ)": -8.2, "r²SCAN-D4": -8.9, "ωB97M(2)": -9.3, "CCSD(T)": -8.5}, "in_ωB97M-V": {"at_high_pressure": {"log10_per_s": -7.8, "Arrhenius_energy_kJ_per_mol": 274, "log10_of_the_prefactor_per_s": 17.2}, "log10_of_the_share_of_10_Pa_of_this_reactant_that_this_step_alone_would_split_at_equilibrium": -6.8}}}], "these_channels_together": {"conditions": "10 Pa of the vapour in 100 Pa of N2. In ωB97M-V at 300 °C the fastest is MoCp2Cl2 → MoCpCl2 + Cp, which has only a ceiling. It's for single molecules, with no oligomer counted.", "fastest_of_them_at_300_°C": "the same in every method", "log10_of_the_ceiling_on_the_forward_rate_per_s": {"100 °C": {"ωB97M-V": -12.8, "PBE0-D3(BJ)": -11.5, "r²SCAN-D4": -10.0, "ωB97M(2)": -20.5, "CCSD(T)": -17.7}, "200 °C": {"ωB97M-V": -5.4, "PBE0-D3(BJ)": -4.4, "r²SCAN-D4": -3.2, "ωB97M(2)": -11.5, "CCSD(T)": -9.3}, "300 °C": {"ωB97M-V": -0.6, "PBE0-D3(BJ)": 0.2, "r²SCAN-D4": 1.2, "ωB97M(2)": -5.7, "CCSD(T)": -3.8}, "400 °C": {"ωB97M-V": 2.7, "PBE0-D3(BJ)": 3.4, "r²SCAN-D4": 4.1, "ωB97M(2)": -1.6, "CCSD(T)": 0.0}}, "spread_across_methods_in_powers_of_ten": {"100 °C": 10.6, "200 °C": 8.3, "300 °C": 6.9, "400 °C": 5.7}, "°C_at_which_the_ceiling_on_the_forward_rate_reaches_0.01_per_s": {"ωB97M-V": 265, "PBE0-D3(BJ)": 245, "r²SCAN-D4": 225, "ωB97M(2)": 390, "CCSD(T)": 345}, "°C_at_which_MoCp2Cl2 → MoCpCl2 + Cp_alone_would_split_1%_of_10_Pa_of_its_reactant_at_equilibrium": {"ωB97M-V": 365, "PBE0-D3(BJ)": 340, "r²SCAN-D4": 315, "ωB97M(2)": 505, "CCSD(T)": 455}}, "species": [{"species": "MoCp2Cl2", "spin_in_ωB97M-V": "singlet", "spins_relaxed_in_DFT": ["singlet", "triplet"], "in_PBE0-D3(BJ)": {"ligands": [{"ligand": "Cp", "count": 2, "distances_Å": {"Mo–C": [2.239, 2.271, 2.278, 2.359, 2.366]}, "summed_bond_order": 1.85, "intrinsic_charge_e": -0.02}, {"ligand": "Cl", "count": 2, "distances_Å": {"Mo–Cl": [2.444]}, "summed_bond_order": 0.61, "intrinsic_charge_e": -0.48}], "centre's_charge_e": {"intrinsic": 1.0, "Bader": 1.57}, "dipole_moment_D": 6.78, "highest_filled_level_eV": -5.55, "orbital_gap_eV": 4.04, "zero_point_energy_kJ_per_mol": 457.2, "entropy_at_298_K_J_per_mol_K": 448, "atoms_Å": "Mo 0.000 0.000 0.000; C 1.344 0.673 -1.703; H 2.246 1.240 -1.543; C 0.070 1.204 -2.027; H -0.188 2.249 -2.036; C -0.831 0.147 -2.210; H -1.888 0.254 -2.379; C -0.152 -1.078 -2.002; H -0.575 -2.063 -2.102; C 1.209 -0.746 -1.731; H 2.017 -1.449 -1.643; C 0.566 0.076 2.296; H 0.409 0.981 2.857; C -0.378 -0.945 2.128; H -1.372 -0.946 2.540; C 0.139 -1.907 1.224; H -0.342 -2.824 0.929; C 1.449 -1.467 0.872; H 2.160 -2.030 0.295; C 1.701 -0.211 1.501; H 2.603 0.375 1.446; Cl -0.312 2.335 0.650; Cl -2.432 -0.054 0.235"}}, {"species": "MoCp2Cl", "spin_in_ωB97M-V": "doublet", "spins_relaxed_in_DFT": ["doublet", "quartet"], "in_PBE0-D3(BJ)": {"ligands": [{"ligand": "Cp", "count": 2, "distances_Å": {"Mo–C": [2.255, 2.29, 2.291, 2.319, 2.32]}, "summed_bond_order": 1.78, "intrinsic_charge_e": -0.17}, {"ligand": "Cl", "count": 1, "distances_Å": {"Mo–Cl": [2.403]}, "summed_bond_order": 0.68, "intrinsic_charge_e": -0.49}], "centre's_charge_e": {"intrinsic": 0.83, "Bader": 1.32}, "atoms_Å": "Mo 0.000 0.000 0.000; C -1.597 0.759 -1.456; H -1.708 1.796 -1.728; C -0.850 -0.212 -2.148; H -0.200 -0.028 -2.988; C -1.008 -1.463 -1.491; H -0.496 -2.374 -1.756; C -1.856 -1.289 -0.382; H -2.197 -2.058 0.291; C -2.224 0.091 -0.360; H -2.904 0.545 0.341; C 0.278 1.929 1.202; H 0.086 2.911 0.803; C 1.516 1.260 1.221; H 2.421 1.596 0.742; C 1.352 0.014 1.885; H 2.114 -0.741 1.987; C 0.010 -0.111 2.289; H -0.418 -0.927 2.848; C -0.658 1.079 1.868; H -1.690 1.318 2.062; Cl 2.002 -0.826 -1.042"}}, {"species": "Cl", "spin_in_ωB97M-V": "doublet"}, {"species": "MoCpCl2", "spin_in_ωB97M-V": "quartet", "spins_relaxed_in_DFT": ["doublet", "quartet"], "other_low_spins'_electronic_energies_over_it_kJ_per_mol": {"broken-symmetry doublet": {"ωB97M-V": 20.3, "PBE0-D3(BJ)": 26.8, "r²SCAN-D4": 21.0, "ωB97M(2)": 13.7}}, "in_PBE0-D3(BJ)": {"ligands": [{"ligand": "Cp", "count": 1, "distances_Å": {"Mo–C": [2.293, 2.294, 2.313, 2.316, 2.326]}, "summed_bond_order": 1.59, "intrinsic_charge_e": -0.14}, {"ligand": "Cl", "count": 2, "distances_Å": {"Mo–Cl": [2.314]}, "summed_bond_order": 0.82, "intrinsic_charge_e": -0.45}], "centre's_charge_e": {"intrinsic": 1.04, "Bader": 1.49}, "atoms_Å": "Mo 0.000 0.000 0.000; C 1.020 1.855 -0.941; H 2.073 1.833 -1.175; C -0.028 1.461 -1.793; H 0.078 1.086 -2.799; C -1.252 1.596 -1.072; H -2.234 1.352 -1.447; C -0.961 2.108 0.213; H -1.673 2.298 1.000; C 0.446 2.227 0.310; H 0.993 2.554 1.182; Cl 1.322 -1.763 -0.707; Cl -1.086 -1.109 1.717"}}, {"species": "Cp", "spin_in_ωB97M-V": "doublet", "in_PBE0-D3(BJ)": {"bond_lengths_Å": {"C–H": [1.08], "C–C": [1.36, 1.37, 1.42, 1.44, 1.47]}, "atoms_Å": "C 0.000 0.000 0.000; H 0.212 0.166 -1.048; C 0.111 0.969 1.029; H 0.420 1.994 0.902; C -0.247 0.355 2.200; H -0.275 0.806 3.182; C -0.596 -1.044 1.906; H -0.916 -1.769 2.640; C -0.442 -1.245 0.572; H -0.614 -2.160 0.027"}}], "relaxed_again_in_plane_waves": {"method": "From the same search, relaxed in rev-vdW-DF2 with the spin held, and with vibrations by finite differences. Its entropy is harmonic, at 1 bar, with softer modes raised to 50 cm⁻¹.", "species": [{"species": "MoCp2Cl2", "in_rev-vdW-DF2": {"spin": "singlet", "entropy_at_298_K_J_per_mol_K": 461, "wavenumbers_cm⁻¹_(imaginary_as_negative)": "21 43 140 162 168 196 205 262 285 317 324 345 365 389 412 575 580 588 592 764 771 791 792 818 818 819 827 850 857 889 916 919 938 983 986 990 999 1033 1047 1066 1068 1106 1109 1245 1248 1334 1343 1355 1360 1414 1416 1425 1426 3154 3156 3157 3158 3172 3175 3175 3185 3186 3192"}, "other_low_spins'_electronic_energies_over_it_kJ_per_mol": {"triplet": {"rev-vdW-DF2": 67.5, "r²SCAN+rVV10": 43.3, "optB88-vdW": 59.2, "RPBE": 48.4}}}]}, "notes_on_the_results": {"doubts": ["The fastest channel, MoCp2Cl2 → MoCpCl2 + Cp, needs a change of spin, so its real rate may be lower by many powers of ten.", "ωB97M-V's energy of MoCp2Cl2 → MoCpCl2 + Cp is 35 kJ/mol below CCSD(T)'s 307 (both electronic), so the main value is unsure.", "The energy of MoCp2Cl2 → MoCpCl2 + Cp by ωB97M(2) lies 56 kJ/mol outside the other functionals' 252 to 272 (all electronic). Either side may be wrong."]}, "run_times": ["search over shapes, conformers and spins, with the learned potential OrbMol-v2, 4 runs (10 to 23 atoms): 21 to 601 s each on 4 vCPUs (AMD EPYC, Intel Xeon).", "rev-vdW-DF2 relaxations and vibrations in plane waves, in the DFT code (23 atoms): 1,330 s on 16 vCPUs (AMD EPYC).", "single points in four functionals in plane waves, in the DFT code, 4 runs (22 to 23 atoms): 73 to 93 s each on 16 vCPUs (AMD EPYC).", "PBE0-D3(BJ) relaxations and vibrations, in the DFT code, 2 runs (22 to 23 atoms): 511 to 692 s each on 16 vCPUs (AMD EPYC).", "single points in four functionals, with PBE0's charges and bond orders, in the DFT code, 2 runs (22 to 23 atoms): 297 to 370 s each on 16 vCPUs (AMD EPYC).", "survey of the ways to fall apart, with the learned potential OrbMol-v2 (23 atoms): 98 s on 4 vCPUs (AMD EPYC).", "PBE0 single points without and with spin–orbit coupling, in the DFT code, 2 runs (22 to 23 atoms): 75 to 195 s each on 8 vCPUs (AMD EPYC).", "CCSD(T) in a triple-zeta basis, and MP2 in a quadruple-zeta one, in the DFT code, 2 runs (22 to 23 atoms): 52 to 166 s each on one H200.", "PBE0-D3(BJ) relaxations and vibrations, in the DFT code, 2 runs (1 to 10 atoms): 5 to 33 s each on 4 vCPUs (AMD EPYC).", "single points in four functionals, with PBE0's charges and bond orders, in the DFT code, 2 runs (1 to 10 atoms): 4 to 36 s each on 4 vCPUs (AMD EPYC).", "PBE0 single points without and with spin–orbit coupling, in the DFT code, 3 runs (2 to 13 atoms): 3 to 172 s each on 4 vCPUs (AMD EPYC).", "CCSD(T) in a triple-zeta basis, and MP2 in a quadruple-zeta one, in the DFT code (1 atoms): 3 s on 4 vCPUs (AMD EPYC).", "single points in four functionals in plane waves, in the DFT code, 3 runs (1 to 13 atoms): 75 to 276 s each on 8 vCPUs (AMD EPYC).", "PBE0-D3(BJ) relaxations and vibrations, in the DFT code (13 atoms): 653 s on 8 vCPUs (AMD EPYC).", "single points in four functionals, with PBE0's charges and bond orders, in the DFT code, 2 runs (13 atoms): 196 to 293 s each on 8 vCPUs (AMD EPYC).", "CCSD(T) in a triple-zeta basis, and MP2 in a quadruple-zeta one, in the DFT code, in which at least one calculation stopped for want of memory (13 atoms): 191 s on 16 vCPUs (AMD EPYC).", "CCSD(T) in a triple-zeta basis, and MP2 in a quadruple-zeta one, in the DFT code (13 atoms): 639 s on 32 vCPUs (AMD EPYC).", "CCSD(T) in a triple-zeta basis, and MP2 in a quadruple-zeta one, in the DFT code (10 atoms): 84 s on 8 vCPUs (AMD EPYC)."]}